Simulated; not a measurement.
{"formula": "Na3La2PaS6", "space_group": "C2/m", "property": "band gap", "method": {"name": "HSE06, without phonons or spin–orbit coupling", "program": "dft", "known_error": "In our tests HSE06 left no gap in two magnets that are measured to have one of about 1 eV or more."}, "notes": ["The calculation keeps the crystal's symmetry, so it could miss a gap that needs orbitals or charges to order, or atoms to pair.", "The remaining notes are on the crystal's structure and ground state.", "Few compounds of Pa have been made, so a missing competing phase is likelier than usual.", "A partly filled 5f shell has several states in r²SCAN, and a calculation can end in one that is up to 0.1 eV per atom above the lowest, with another gap and another ranking of the magnetic orders.", "r²SCAN puts the filled 5f levels of protactinium too high and the empty ones too low, which can close a gap.", "r²SCAN can give a metal moments that are too large, or that the real one lacks, and can choose the wrong order."], "caution": "The crystal's structure or ground state is in some doubt; see the notes after the results.", "structure": {"cell": {"a": 7.186, "b": 12.442, "c": 7.065, "beta": 109.88}, "sites": [["Na", "2a", 0, 0, 0], ["Na", "4g", 0, 0.3336, 0], ["La", "4h", 0, 0.1677, 0.5], ["Pa", "2d", 0, 0.5, 0.5], ["S", "4i", 0.2581, 0, 0.7355], ["S", "8j", 0.2404, 0.3404, 0.7391]], "relaxed_in": "r²SCAN", "starting_structure": "a calculated one from the Alexandria database"}, "values": {"band_gap_eV": 0.0}, "ground_state": {"method": "r²SCAN", "program": "dft", "energy_above_hull_meV_per_atom": 39, "band_gap_eV": 0.0, "band_gap_with_spin_orbit_eV": 0.0, "magnetic_order": "antiferromagnetic"}, "notes_on_the_results": {"notes": ["The remaining notes are on the crystal's structure and ground state.", "The ground state's moments on protactinium are the spins alone, without the orbital moments that spin–orbit coupling brings. The real moments on protactinium, and their order, may be quite different, or they may vanish."]}, "run_times": {"this_property": ["HSE06 single point with band energies, 2 runs (24 atoms, 36 k-points, bands at 10 k-points, spin-polarised): 26 to 34 min each on 32 vCPUs (Intel Xeon).", "PBEsol+U single point, 3 runs (24 atoms, 4 k-points, spin-polarised): 20 s to 5.8 min each on 4 vCPUs (Intel Xeon), summing to 6.6 min.", "PBEsol+U search for the lowest filling of the orbitals (24 atoms, 4 k-points, spin-polarised, light settings): 90 s on 4 vCPUs (Intel Xeon).", "Together these used 32 vCPU-hours."]}}